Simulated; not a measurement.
{"formula": "Rb3Cd2CrCl9", "space_group": "C2/m", "property": "magnetocrystalline anisotropy and orbital moments", "method": {"name": "r²SCAN with spin–orbit coupling, in the projected form, by second variation", "program": "dft", "known_error": "Our tests hardly cover such a crystal, and so don't give its error. r²SCAN has no unique form for spins that can tilt. On 60 random magnets with small cells, in the DFT code but with older PAW data and coarser k-meshes, the spin–orbit part in its multicollinear form, which we trust less, differed from the projected form's by a median of 21%, and had the other sign for 6. In the projected form, second variation came within 10% of self-consistent runs for 56 of the 58 of those that had both."}, "notes": ["These values belong to the calculated collinear order, which may well not be the real one, and another order would have others.", "None of the insulators with first-row d³ or high-spin d⁵ ions that we set against measurement had a measured anisotropy over 0.3 meV per magnetic atom. Where the calculated one was larger, PBE and r²SCAN have differed by as much as a factor of two or three.", "The remaining notes are on the crystal's structure and ground state.", "In our tests on five chlorides and bromides, the gap in r²SCAN with a U was up to 1.5 eV too narrow.", "r²SCAN+U+rVV10 can choose the wrong magnetic order, or give one to a crystal that really has none.", "With a U, an order of the d orbitals can distort a crystal far more than it really does."], "caution": "Some of these results are doubtful; see the notes after them.", "values": {"anisotropy_constant_MJ_per_m3": 0.15, "anisotropy_energy_meV_per_magnetic_atom": 0.38, "easy_axis": "[1 0 −0.79]", "direction_is_clear_of_the_known_error": null, "spin_magnetisation_T": 0.12, "orbital_moments_μB": {"spins along [1 0 −0.79]": {"Cr": -0.031}, "spins along [0.39 0 1]": {"Cr": -0.01}}}, "structure": {"cell": {"a": 12.662, "b": 7.162, "c": 8.858, "beta": 90.85}, "sites": [["Rb", "2a", 0, 0, 0], ["Rb", "4i", 0.3301, 0, 0.6773], ["Cd", "4i", 0.3368, 0, 0.1748], ["Cr", "2c", 0, 0, 0.5], ["Cl", "2b", 0, 0.5, 0], ["Cl", "4e", 0.25, 0.25, 0], ["Cl", "4i", 0.1874, 0, 0.3591], ["Cl", "8j", 0.0615, 0.2372, 0.6724]], "relaxed_in": "r²SCAN+U+rVV10 (U = 1 eV on Cr)", "starting_structure": "a calculated one from the Alexandria database"}, "ground_state": {"method": "r²SCAN+U+rVV10", "program": "dft", "energy_above_hull_meV_per_atom": 21, "magnetic_order": "ferromagnetic", "kind_of_order_is_decided_in_this_method": false}, "notes_on_the_results": {"notes": ["These values may be far off, even in sign, since it is an insulator whose Cr has 4 of one spin's d orbitals, and none of the other's, over 80% full.", "Spin–orbit coupling is added to the collinear state by second variation. In r²SCAN the spin moments within atomic spheres are Cr 3.42 μB. This calculation leaves out the U, so its moments and gap differ from the ground state's. Without spin–orbit coupling, and on a rough k-mesh, the gap is about 0.6 eV.", "The easiest direction comes out as [1 0 −0.79]. Spins along [0.39 0 1] cost 0.381 meV per magnetic atom more, and along b, the hardest, 0.382. The barrier between the first two is K = 0.152 MJ/m³.", "In meV per magnetic atom, the energy along [0.39 0 1] less that along [1 0 −0.79] is made of +0.377 from spin–orbit coupling in second variation and +0.004 from the dipolar fields between the atoms (without a sample's shape). Half the change in each element's spin–orbit energy is Rb +0.000, Cd +0.010, Cr +0.403, Cl −0.033. That splits what two elements cause together equally between them, and would add up to the first part if second order were exact.", "Orbital moments are means over a site's atoms, projected on orthogonalised (Löwdin) atomic orbitals, in second variation, and positive where parallel to the atom's spin.", "The anisotropy field 2|K|/M would be 3.29 T and the hardness 3.76, but no field, magnetic hardness or energy product is given as a value where μ₀M is under 0.2 T.", "The dipolar part is summed over the spin density of the run without spin–orbit coupling. It leaves out each atom's field on itself, taking an atom to be all the points that lie nearest to it. With touching spheres as the atoms, it would be +0.010 meV per magnetic atom, in place of +0.004.", "In its projected form, r²SCAN sees the spin density only along the direction that is being tested, so a tilt of the spins away from that direction has no exchange field.", "The finest k-mesh has 288 points, with a smearing of 0.05 eV. The directions are compared by their free energies at that smearing. The PAW data and the cutoff, of 528 eV, are the defaults of the DFT code.", "The anisotropy is for 0 K, and includes the dipolar energy. We haven't tested the orbital moments against measurements. The anisotropy belongs to the distorted crystal, and can be quite different in space group P-3m1, with which the relaxation began.", "The remaining notes are on the crystal's structure and ground state.", "The crystal's relaxation began in space group P-3m1 with 15 atoms in the primitive cell, and didn't keep that symmetry.", "The magnetic order is undecided, since the lowest states are too close to rank with confidence.", "The gap depends on the order: in r²SCAN+U+rVV10 and on the same k-points, another state, with opposed spins and no net moment, has a gap that is 0.17 eV wider."]}, "run_times": {"this_property": ["r²SCAN single point (15 atoms, 36 k-points, spin-polarised): 36 s on 4 vCPUs (Intel Xeon).", "NumPy and SciPy, dipolar sum over the spin density: 16 s on 4 vCPUs (Intel Xeon).", "r²SCAN single point with force-theorem magnetic anisotropy, continued from the converged state, 2 runs (15 atoms, 36 k-points, spin-polarised): 99 s and 4.9 min (288-point k-mesh for the non-self-consistent bands) on 4 vCPUs (Intel Xeon).", "Together these used 30 vCPU-minutes."]}}